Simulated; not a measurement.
{"formula": "Ca2YBiO6", "space_group": "R-3", "property": "orbital make-up of the electronic states", "method": {"name": "r²SCAN, with Löwdin's projections of the states", "program": "our DFT code", "known_error": "In our tests on 61 crystals, our DFT code and VASP agreed within 0.05 eV on a centre and 1 point on a share nine times in ten, but another choice of orbitals often changes a share by 10 to 60% of itself, and typically moves a centre by 0.1 eV, or by 0.3 for an early metal's d and 0.7 for a metal's p."}, "notes": ["Our DFT code projects the states on free atoms' orbitals, made orthogonal by Löwdin's method, and our own script averages over energy, so counts and shares are approximate.", "A shell's centre is the mean energy of the middle 80% of its filled states, over all its element's atoms, and its marks are the means around their 10% and 90% points. Its count includes its share of the bonds, so a formally empty shell has one too.", "What a shell has below the lowest energy that is counted, as in the 2s bands of N, O and F, is left out, so its count can be short.", "Energies are from the valence-band top, and states are counted down to −12 eV, or −17 for Bi 6s. A shell may have gaps between its marks, so its centre is a mean and needn't be a level. Weight in a distant band can pull a mark far out, and the centre too.", "The shares of the highest filled and the lowest empty state are means over any states that are degenerate with them. Those within 0.3 eV can differ, since a flatter band nearby can outweigh that state.", "The rest of the states lies in shells that aren't named, such as most elements' outer s, or in no orbital, as between the atoms. Most metals' empty p shells aren't projected on, so their neighbours' counts and shares take in part of that weight.", "The empty d shell of Ca is projected on for the shares, and not for the counts.", "The d shells of Ca and Y are wide enough to take in part of the neighbours' states, so their weight in the filled states can be too high.", "These states are calculated without spin–orbit coupling, which would split Bi 6p.", "The remaining notes are on the crystal's structure and ground state.", "The gap in r²SCAN is typically 20 to 30% too narrow, by our tests."], "caution": "The crystal's structure or ground state is in some doubt; see the notes after the results.", "values": {"filled_shells": {"Y 4d": {"electrons_per_atom": 1.2, "centre_eV": -1.91, "lower_mark_eV": -3.6, "upper_mark_eV": -0.7}, "Bi 6s": {"electrons_per_atom": 0.9, "centre_eV": -7.98, "lower_mark_eV": -8.1, "upper_mark_eV": -7.9}, "Bi 6p": {"electrons_per_atom": 1.1, "centre_eV": -3.4, "lower_mark_eV": -3.7, "upper_mark_eV": -2.7}, "O 2p": {"electrons_per_atom": 5.1, "centre_eV": -1.27, "lower_mark_eV": -3.4, "upper_mark_eV": -0.3}}, "shares_within_0.3_eV_of_the_valence_band_top_percent": {"O 2p": 95, "Ca 3d": 2, "Y 4d": 1, "the rest": 2}, "shares_within_0.3_eV_of_the_conduction_band_bottom_percent": {"O 2p": 46, "Bi 6s": 30, "Y 4d": 10, "Ca 3d": 2, "the rest": 12}, "shares_of_the_highest_filled_state_percent": {"O 2p": 97, "Ca 3d": 1, "the rest": 2}, "shares_of_the_lowest_empty_state_percent": {"O 2p": 41, "Bi 6s": 25, "Ca 3d": 2, "Y 4d": 1, "the rest": 31}}, "structure": {"cell": {"a": 5.853, "c": 14.456}, "sites": [["Ca", "6c", 0, 0, 0.2774], ["Y", "3a", 0, 0, 0], ["Bi", "3b", 0, 0, 0.5], ["O", "18f", 0.0277, 0.4045, 0.2545]], "relaxed_in": "r²SCAN", "starting_structure": "a calculated one from the Alexandria database"}, "ground_state": {"method": "r²SCAN", "program": "our DFT code", "energy_above_hull_meV_per_atom": 18, "magnetic_order": "none"}, "notes_on_the_results": {"notes": ["The remaining notes are on the crystal's structure and ground state.", "Another structure of this formula, one from Alexandria in space group R3, lies 18 meV per atom below the crystal."]}, "run_times": {"this_property": ["Our DFT code, r²SCAN single point with density of states, 2 runs (10 atoms, 6×6×6 k-mesh, 12×12×12 k-mesh for the density of states): 13 to 14 s each on 16 vCPUs (AMD EPYC).", "Of these, the runs added for the analysis of the shells (methods run: r²SCAN) used 3.5 vCPU-minutes.", "Of these, the runs added for the analysis of the band edges (methods run: r²SCAN) used 3.7 vCPU-minutes.", "A calculation may also rest on runs that weren't added for it."]}}